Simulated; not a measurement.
{"material": "amorphous SiO₂/largely crystalline HfO₂ with an oxide layer of 50% Hg and 50% Sc", "family": "dipole layers between amorphous silica and largely crystalline hafnia", "design": {"dopant": "Sc", "codopant": "Hg", "share": 50}, "added_cations_1e14_per_cm2": {"Hg": 3.63, "Sc": 3.63}, "method": "Learned potentials made this structure. NEP89 quenched the two films, and PET-MAD relaxed them, and then, with every mass set to 25 u, melted the middle of the stack at 5000 K, held it at 3200 K for 4.5 ps, cooled it to 1400 K in 9 ps and then to 100 K, and relaxed it. r²SCAN at 500 eV (PAW, Γ point, dipole correction) then relaxed it for up to 12 steps, towards 0.12 eV/Å. Atoms tagged 0 stayed where the potentials put them, and those tagged 2 moved as one body. The undoped stacks' and crystalline oxides' values were calculated beforehand in the DFT code, with the same PAW files. A threshold shift is the vacuum step of a blank, which is the same stack with a layer of HfO₂, less this stack's.", "check_against_measurements": "This method missed its check: for six elements, differences between mean shifts were 0.32 V off, where 0.25 was allowed and predicting no change gives 0.44. That supports a large change's direction, and not its size. The other quantities are unchecked. No measured shift was compared for Hg. Measured with Sc alone, in other stacks: −0.05 V for a whole film of its oxide, with fixed charge taken out (Adachi et al., ECS Transactions 11(4), 157, 2007).", "limits": "There is no silicon channel, gate metal or fixed charge, and the layer was put at the interface by hand. The potentials have no explicit long-range electrostatics. PET-MAD's energies favour large dipoles more than r²SCAN's do, so it probably exaggerates differences between layers. The slab's free faces can set its gap. The melt's height is fixed by an assumed volume for each oxide, which the added thickness mostly repeats.", "note": "This is one small glass. Its step scatters from glass to glass by 0.6 to 1.2 V, depending on the layer, so only the mean of many is a prediction. A state's shares are as the DFT code divides it among the atoms, and another division would give other shares.", "zero_of_the_shifts": "The blank only adds HfO₂ to HfO₂, which should shift nothing, yet its vacuum step lies 0.26 ± 0.05 V from that of the stack with no layer, for an unknown cause. So the zero of these shifts is unsure by about that much, and those from the blank were mostly more negative than the measured ones.", "left_out_of_the_mean_because": "the gap was under 0.2 eV", "r2SCAN": {"vacuum_step_hafnia_less_silica_eV": -1.611, "slab_gap_eV": 0.025, "highest_filled_state_shares": {"O": 0.86, "Si": 0.02, "Hf": 0.01, "Sc": 0.01, "Hg": 0.11}, "lowest_empty_state_shares": {"O": 0.85, "Si": 0.01, "Hf": 0.01, "Sc": 0.01, "Hg": 0.12}, "threshold_shift_V": -0.294, "largest_force_left_eV_per_angstrom": 0.096, "dopants": {"Hg": {"effective_coordination_number": 2.0, "oxygen_bond_angstrom": 2.145, "share_of_its_oxygens_on_Si": 0.75, "share_of_its_oxygens_on_Hf": 0.12}, "Sc": {"effective_coordination_number": 4.91, "oxygen_bond_angstrom": 2.076, "share_of_its_oxygens_on_Si": 0.5, "share_of_its_oxygens_on_Hf": 0.56}}, "Si_O_Si_bridges": 39, "oxygens_on_one_Si": 18, "O_O_bonds": 0}, "structure_from_the_learned_potentials": {"cell_angstrom": [10.5, 10.5, 29.0], "elements": "O O O O O Si O Si O O O O Si O Si O Si O Si O O O O Si O Si Si Si O Si O O O Si O Si Si O Si Si O O Si O O Si O Si O O O O O O O Si Si O O O O Si O O O O O O Si O O Si O Hf O O O O Hf Hf O O Hf O O Hf O O Hf O Hf O O O O O Hf O Hf O O O O O O O Hf O O O Hf Hf Hf O O Hf O Hf Hf O O O Hf Hf Hf O O O O O O Hf Hf Hf O O Hf O O O O O O Hf Sc O O Sc Hg O O O Hg O Sc O O O Sc Hg Hg O", "tags": "000101110101011001100000000101101110000000101101110011000101111110111101122221211211221121212222121122221221211221121212221111222112111211111212111111111111111111", "positions_angstrom": [[1.98, 3.914, 7.976], [7.871, 2.614, 8.094], [5.545, 5.747, 6.598], [4.928, 7.895, 10.354], [4.013, 0.08, 6.018], [1.072, 3.171, 11.267], [4.021, 3.467, 10.764], [2.086, 9.308, 12.186], [9.98, 6.447, 5.216], [7.147, 2.604, 14.158], [4.756, 4.007, 8.365], [8.469, 1.28, 10.226], [0.583, 4.335, 8.705], [6.741, 9.82, 10.038], [3.68, 4.339, 12.103], [0.914, 9.46, 8.955], [7.845, 2.907, 6.479], [0.934, 4.56, 10.268], [1.872, 0.322, 9.602], [8.814, 4.104, 5.957], [8.344, 1.584, 5.643], [6.611, 7.559, 8.275], [1.002, 4.284, 5.562], [5.262, 9.753, 6.634], [1.362, 9.98, 6.441], [8.335, 0.04, 6.166], [10.143, 5.045, 6.056], [6.678, 1.056, 13.843], [5.351, 8.254, 6.01], [8.435, 3.95, 17.045], [8.531, 3.948, 10.295], [2.798, 0.661, 8.269], [3.359, 8.378, 12.546], [6.936, 0.838, 10.623], [10.28, 2.93, 12.178], [9.176, 7.733, 5.854], [5.084, 4.227, 6.796], [10.095, 8.07, 7.151], [2.203, 3.553, 6.388], [0.196, 9.522, 7.506], [6.27, 3.27, 6.228], [4.989, 9.603, 8.221], [7.708, 5.072, 11.106], [9.394, 0.018, 7.421], [8.162, 6.554, 10.598], [5.319, 3.536, 9.85], [2.123, 1.965, 6.083], [4.476, 7.39, 11.862], [6.767, 0.775, 12.231], [6.303, 5.948, 15.165], [6.756, 10.362, 6.505], [8.835, 9.25, 5.237], [2.167, 2.722, 14.873], [5.997, 2.027, 9.964], [10.26, 2.956, 8.878], [2.582, 0.539, 6.67], [6.294, 7.138, 6.727], [2.552, 9.956, 10.765], [7.734, 7.048, 6.046], [5.755, 7.489, 12.843], [3.615, 6.752, 18.023], [2.554, 6.431, 16.746], [2.011, 7.812, 16.119], [3.756, 5.937, 11.736], [1.448, 1.734, 10.384], [10.331, 5.324, 7.659], [6.216, 4.738, 10.503], [0.734, 8.396, 12.225], [8.783, 2.653, 9.42], [4.634, 4.039, 13.338], [3.7, 4.014, 5.979], [5.84, 8.675, 9.276], [3.058, 9.384, 18.715], [1.816, 7.232, 22.256], [5.313, 0.548, 23.784], [0.065, 0.862, 21.958], [5.312, 3.356, 23.722], [0.38, 4.023, 19.383], [8.816, 1.981, 22.251], [1.274, 1.008, 14.83], [1.874, 6.405, 20.141], [1.813, 0.549, 23.779], [3.708, 5.543, 19.746], [5.737, 4.66, 19.49], [5.317, 8.609, 23.73], [5.317, 7.233, 22.261], [5.327, 1.888, 20.122], [0.361, 10.492, 18.812], [3.566, 9.897, 23.356], [7.6, 0.085, 14.771], [0.067, 9.899, 23.354], [8.156, 9.613, 18.989], [3.565, 0.863, 21.964], [8.816, 5.796, 23.781], [5.311, 5.795, 23.784], [7.07, 8.641, 21.779], [0.163, 2.123, 19.009], [0.065, 6.115, 21.962], [5.326, 3.035, 18.255], [0.061, 10.122, 15.997], [1.814, 5.795, 23.777], [3.565, 6.116, 21.961], [1.812, 3.356, 23.717], [7.065, 6.116, 21.969], [6.8, 3.879, 17.061], [3.559, 3.385, 21.767], [0.063, 4.645, 23.346], [2.702, 0.112, 16.041], [0.065, 8.636, 21.776], [8.953, 7.006, 20.108], [0.188, 5.879, 19.05], [3.561, 4.646, 23.348], [5.314, 1.981, 22.255], [3.865, 1.436, 18.069], [3.268, 5.367, 15.791], [7.067, 9.899, 23.36], [9.892, 1.776, 14.708], [1.814, 1.98, 22.248], [7.064, 0.653, 19.546], [1.819, 8.607, 23.725], [8.814, 3.357, 23.72], [0.06, 3.387, 21.763], [4.588, 0.648, 16.272], [3.569, 0.526, 19.748], [9.867, 9.036, 19.65], [6.437, 1.231, 17.736], [7.063, 3.39, 21.769], [7.066, 0.866, 21.97], [8.817, 8.608, 23.733], [8.772, 1.67, 20.102], [4.545, 2.909, 16.272], [7.064, 4.646, 23.353], [7.178, 6.084, 19.344], [2.548, 3.561, 16.584], [8.712, 5.153, 18.208], [8.82, 0.55, 23.781], [4.958, 8.354, 18.465], [1.907, 1.652, 20.166], [5.185, 7.019, 20.14], [5.407, 9.862, 19.702], [8.012, 4.863, 12.681], [3.574, 8.639, 21.774], [1.343, 5.488, 17.37], [8.817, 7.235, 22.262], [5.739, 4.097, 14.903], [1.194, 2.28, 17.327], [3.479, 4.005, 18.517], [1.483, 9.438, 17.34], [10.451, 7.845, 14.884], [8.986, 4.357, 15.577], [5.116, 9.186, 16.587], [5.161, 0.854, 14.394], [5.399, 8.094, 14.781], [6.637, 7.314, 18.027], [9.049, 3.382, 13.706], [9.037, 2.481, 17.487], [2.18, 3.746, 12.307], [0.25, 7.919, 18.324], [8.907, 0.808, 16.06], [8.204, 6.594, 14.698], [9.766, 7.436, 11.31], [1.797, 10.478, 13.254]]}, "structure_after_r2SCAN": {"cell_angstrom": [10.5, 10.5, 29.0], "elements": "O O O O O Si O Si O O O O Si O Si O Si O Si O O O O Si O Si Si Si O Si O O O Si O Si Si O Si Si O O Si O O Si O Si O O O O O O O Si Si O O O O Si O O O O O O Si O O Si O Hf O O O O Hf Hf O O Hf O O Hf O O Hf O Hf O O O O O Hf O Hf O O O O O O O Hf O O O Hf Hf Hf O O Hf O Hf Hf O O O Hf Hf Hf O O O O O O Hf Hf Hf O O Hf O O O O O O Hf Sc O O Sc Hg O O O Hg O Sc O O O Sc Hg Hg O", "tags": "000101110101011001100000000101101110000000101101110011000101111110111101122221211211221121212222121122221221211221121212221111222112111211111212111111111111111111", "positions_angstrom": [[1.98, 3.914, 7.976], [7.871, 2.614, 8.094], [5.545, 5.747, 6.598], [4.921, 7.856, 10.292], [4.013, 0.08, 6.018], [1.061, 3.091, 11.209], [3.908, 3.336, 10.645], [2.092, 9.039, 12.014], [9.98, 6.447, 5.216], [6.988, 2.271, 14.059], [4.756, 4.007, 8.365], [8.477, 1.314, 10.202], [0.583, 4.335, 8.705], [6.827, 9.759, 9.92], [3.615, 4.226, 11.969], [0.914, 9.46, 8.955], [7.845, 2.907, 6.479], [0.932, 4.529, 10.277], [1.89, 0.272, 9.588], [8.814, 4.104, 5.957], [8.344, 1.584, 5.643], [6.611, 7.559, 8.275], [1.002, 4.284, 5.562], [5.262, 9.753, 6.634], [1.362, 9.98, 6.441], [8.335, 0.04, 6.166], [10.143, 5.045, 6.056], [6.544, 0.742, 13.662], [5.351, 8.254, 6.01], [8.545, 3.497, 16.764], [8.52, 4.021, 10.231], [2.798, 0.661, 8.269], [3.457, 8.283, 12.507], [6.969, 0.771, 10.5], [10.241, 2.804, 12.066], [9.176, 7.733, 5.854], [5.084, 4.227, 6.796], [10.095, 8.07, 7.151], [2.203, 3.553, 6.388], [0.196, 9.522, 7.506], [6.27, 3.27, 6.228], [4.989, 9.603, 8.221], [7.597, 4.961, 11.152], [9.394, 0.018, 7.421], [7.977, 6.514, 10.845], [5.264, 3.43, 9.806], [2.123, 1.965, 6.083], [4.463, 7.252, 11.733], [6.861, 0.577, 12.092], [6.3, 5.708, 15.05], [6.756, 10.362, 6.505], [8.835, 9.25, 5.237], [2.208, 2.15, 14.625], [5.96, 1.935, 9.919], [10.26, 2.956, 8.878], [2.582, 0.539, 6.67], [6.294, 7.138, 6.727], [2.613, 9.913, 10.743], [7.734, 7.048, 6.046], [5.818, 7.181, 12.643], [3.769, 6.169, 17.692], [2.721, 5.855, 16.433], [2.164, 7.236, 15.809], [3.699, 5.827, 11.627], [1.446, 1.673, 10.362], [10.331, 5.324, 7.659], [6.126, 4.601, 10.553], [1.089, 7.817, 11.658], [8.783, 2.686, 9.402], [4.675, 3.901, 13.115], [3.7, 4.014, 5.979], [5.847, 8.659, 9.231], [3.179, 8.816, 18.355], [1.99, 6.599, 21.898], [5.487, -0.084, 23.425], [0.239, 0.229, 21.599], [5.486, 2.723, 23.363], [0.575, 3.433, 19.026], [8.99, 1.349, 21.893], [1.036, 0.577, 14.723], [2.036, 5.814, 19.777], [1.987, -0.084, 23.42], [3.87, 4.938, 19.415], [5.889, 4.082, 19.118], [5.491, 7.976, 23.372], [5.49, 6.6, 21.902], [5.473, 1.295, 19.764], [0.564, 9.879, 18.621], [3.74, 9.265, 22.997], [7.329, -0.291, 14.65], [0.241, 9.267, 22.995], [8.324, 9.087, 18.57], [3.739, 0.23, 21.605], [8.99, 5.164, 23.423], [5.485, 5.162, 23.425], [7.243, 8.008, 21.42], [0.292, 1.514, 18.734], [0.239, 5.482, 21.603], [5.492, 2.442, 17.913], [-0.088, 9.706, 15.948], [1.988, 5.163, 23.418], [3.739, 5.483, 21.603], [1.986, 2.723, 23.358], [7.239, 5.484, 21.61], [6.902, 3.444, 16.688], [3.733, 2.753, 21.408], [0.237, 4.012, 22.988], [2.591, -0.499, 15.673], [0.239, 8.003, 21.417], [9.104, 6.432, 19.771], [0.322, 5.313, 18.756], [3.735, 4.013, 22.989], [5.488, 1.348, 21.896], [4.059, 0.825, 17.701], [3.46, 4.776, 15.498], [7.24, 9.266, 23.001], [9.656, 1.302, 14.538], [1.988, 1.348, 21.889], [7.217, 0.062, 19.262], [1.992, 7.974, 23.367], [8.988, 2.724, 23.362], [0.234, 2.754, 21.404], [4.397, 0.133, 15.806], [3.724, -0.068, 19.401], [9.971, 8.44, 19.327], [6.812, 0.805, 17.479], [7.237, 2.757, 21.41], [7.239, 0.234, 21.612], [8.991, 7.975, 23.375], [8.965, 1.05, 19.767], [4.61, 2.362, 15.96], [7.237, 4.014, 22.994], [7.274, 5.573, 19.043], [2.604, 3.018, 16.32], [8.833, 4.639, 17.94], [8.994, -0.083, 23.422], [5.072, 7.799, 18.118], [2.083, 1.086, 19.802], [5.341, 6.441, 19.783], [5.558, 9.276, 19.348], [7.873, 4.562, 12.698], [3.748, 8.007, 21.415], [1.484, 4.917, 17.022], [8.99, 6.602, 21.903], [5.644, 3.788, 14.756], [1.244, 1.633, 16.966], [3.606, 3.403, 18.199], [1.511, 8.878, 17.061], [10.685, 7.102, 14.734], [9.131, 3.967, 15.332], [5.182, 8.794, 16.297], [4.972, 0.455, 13.943], [5.548, 7.845, 14.515], [6.772, 6.791, 17.687], [8.953, 2.957, 13.553], [9.163, 2.053, 17.223], [2.13, 3.678, 12.296], [0.358, 7.327, 17.986], [8.672, 0.317, 15.989], [8.276, 6.203, 14.472], [9.782, 7.211, 11.202], [1.415, 9.986, 13.118]]}, "run_times": ["melt and quench of 2 cells with the learned potential PET-MAD, 64 runs (162 atoms): 2,800 to 8,957 s each on 4 vCPUs (AMD EPYC, Intel Xeon).", "r²SCAN relaxation, 122 runs (162 atoms): 133 to 1,452 s each on 16 vCPUs (AMD EPYC, Intel Xeon).", "HSE06 single point, 2 runs (162 atoms): 422 to 810 s each on 16 vCPUs (AMD EPYC, Intel Xeon)."]}